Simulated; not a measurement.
{"material": "amorphous Ge₄₃Se₃₈Te₁₉", "family": "selector and phase-change alloys", "design": {"base": "Ge", "second": "Se", "second_percent": 38, "third": "Te", "third_percent": 19, "fourth": null, "fourth_percent": 0}, "nominal_atomic_percent": {"Ge": 43.0, "Se": 38.0, "Te": 19.0}, "method": "One cell of this glass, which learned potentials quenched from the melt and DFT then relaxed. One cell's values scatter about the glass's. The melts were cooled under a load, which was chosen to bring six trial glasses near their measured densities. So fast a quench leaves more disorder than a real glass has, and the composition may really crystallise or unmix. VASP then calculated the cells in r²SCAN+rVV10 at one k-point, without spin. A cell counts as relaxed if no force is over 0.15 eV/Å. A learned potential proposes how the ions follow a strain or a field, and directions in which it slides are pinned. That can leave one cell's modulus a fifth too high. The moduli are Voigt's averages, an upper bound. Neighbours are counted within 0.4 Å of the sum of their covalent radii but not across four-membered rings, and their means are over the atoms. The mean bond length averages each kind of bond's median. The formation energy is from the elements' crystals and molecules, whose runs had their own cutoff and k-meshes, with no correction. The electrons' responses are plain r²SCAN's. The spectrum is of independent electrons on a finer mesh, with the empty bands raised by HSE06's shift. Tauc's line is fitted where α is 100,000 to 400,000 per cm. The index is at 1550 nm, from that spectrum alone. The index leaves out the defects' absorption, below the Tauc gap or under 0.25 eV in r²SCAN. A nearly gapless cell's index can be a fifth from the others'.", "check_against_measurements": {"summary": "Against measurements on chalcogenide films and glasses, this method's mean error, and its root-mean-square error in a change, were: density 3% low and 4% (32 cases, and 1 with no value); Young's modulus 14% low and 20% (32 cases); index 7% high and 11% (18 cases); dielectric constant κ 4% high and 24% (8 cases, and 2 with no value); Tauc gap 22% low and 29% (27 cases). Over amorphous materials of all sorts, they were 1% high and 2% for 50 bond lengths, and 1% high and 13% for 53 coordination numbers. Between like materials the Tauc gap did no better than predicting no change. There were too few cases to judge dielectric constant κ. No formation energy or thermal conductivity was compared.", "properties": {"density": {"bar": "met", "least_change_taken_as_resolved": "10%"}, "Young's modulus": {"bar": "missed, with an error in a change of 20%, against a bar of 13% and 44% for predicting no change", "least_change_taken_as_resolved": "22%"}, "refractive index": {"bar": "missed, with an error in a change of 11%, against a bar of 3.5% and 22% for predicting no change", "least_change_taken_as_resolved": "13%"}, "mean bond length": {"bar": "missed, with an error in a change of 2.7% among films, against a bar of 2% and 22% for predicting no change", "least_change_taken_as_resolved": "4%"}, "mean coordination number": {"bar": "missed, with an error in a change of 13% (15% among films), against a bar of 10% and 69% for predicting no change", "least_change_taken_as_resolved": "17%"}}, "failed": {"Tauc gap, between like materials": "an error in a change of 29%, against a bar of 9% and 24% for predicting no change"}}, "atoms_in_the_cell": {"Ge": 43, "Se": 38, "Te": 19}, "density_g_per_cm3": 4.98, "youngs_modulus_gpa": 26.044, "mean_coordination": 2.82, "mean_bond_length_angstrom": 2.539, "formation_energy_ev_per_atom": -0.095, "bulk_modulus_gpa": 19.799, "shear_modulus_gpa": 10.168, "failures": [], "structure_from_the_learned_potential": {"cubic_cell_side_angstrom": 14.205, "positions_angstrom": {"Ge": [[8.421, 8.146, 3.129], [6.106, 4.835, 7.81], [13.14, 6.849, 7.053], [1.092, 2.113, 0.754], [7.172, 9.509, 11.796], [7.287, 3.139, 11.432], [4.428, 2.816, 13.77], [4.189, 3.782, 9.131], [3.104, 9.878, 11.855], [12.72, 9.18, 11.66], [7.748, 11.966, 12.137], [3.813, 5.846, 4.766], [13.334, 4.674, 12.955], [8.895, 0.628, 0.329], [12.21, 3.7, 6.134], [12.761, 13.462, 1.708], [7.98, 9.518, 6.725], [5.91, 10.763, 2.292], [4.598, 3.59, 2.387], [6.325, 6.955, 4.067], [9.898, 10.858, 9.528], [11.604, 8.307, 1.164], [10.586, 6.408, 11.237], [4.163, 0.649, 7.465], [1.17, 10.204, 6.728], [1.01, 9.123, 0.714], [6.75, 3.121, 5.435], [9.058, 0.877, 2.822], [12.42, 1.741, 2.675], [9.863, 6.242, 5.603], [2.782, 6.725, 8.029], [4.668, 6.794, 0.981], [3.254, 13.028, 8.825], [7.794, 13.469, 5.608], [10.951, 4.778, 9.022], [10.83, 2.514, 12.068], [5.239, 6.658, 11.762], [13.321, 12.736, 9.813], [4.469, 13.154, 12.569], [12.289, 13.571, 5.981], [2.195, 13.353, 1.799], [4.439, 11.584, 5.959], [14.17, 10.284, 3.298]], "Se": [[5.07, 7.051, 7.509], [12.318, 5.737, 4.829], [10.042, 6.733, 2.037], [2.027, 3.176, 13.116], [10.112, 13.451, 4.298], [2.639, 2.386, 7.939], [13.014, 2.736, 11.298], [4.77, 11.272, 8.269], [2.601, 5.363, 9.984], [4.301, 3.343, 4.922], [9.755, 8.843, 5.045], [10.65, 7.002, 7.851], [2.241, 1.493, 2.704], [13.516, 3.498, 1.453], [13.65, 7.199, 0.912], [7.841, 12.713, 0.178], [13.341, 9.719, 5.699], [3.778, 13.804, 5.325], [9.082, 1.902, 10.483], [5.222, 8.875, 10.549], [13.312, 4.406, 8.137], [11.043, 0.651, 13.568], [8.227, 10.131, 1.852], [12.27, 10.261, 9.455], [6.62, 5.14, 2.436], [6.554, 11.056, 4.928], [1.712, 5.926, 6.094], [0.42, 14.109, 0.03], [4.425, 11.047, 13.649], [4.765, 8.543, 2.763], [9.882, 12.46, 11.241], [6.242, 13.355, 10.977], [8.691, 8.876, 10.0], [9.369, 11.521, 7.33], [4.49, 0.409, 0.204], [5.003, 2.391, 11.044], [0.194, 12.801, 3.508], [2.868, 10.035, 5.069]], "Te": [[6.604, 0.807, 3.583], [2.342, 13.61, 11.152], [10.221, 3.144, 3.035], [0.104, 10.735, 12.898], [7.38, 5.486, 10.187], [6.652, 1.359, 7.652], [11.672, 10.567, 2.357], [11.646, 0.136, 8.487], [10.511, 8.812, 12.995], [0.86, 12.706, 7.583], [7.524, 2.828, 14.043], [2.681, 7.605, 13.303], [13.338, 6.769, 10.87], [9.847, 3.281, 7.025], [13.582, 1.723, 5.139], [1.6, 8.877, 8.913], [7.095, 7.599, 13.554], [10.574, 4.752, 13.395], [2.593, 5.414, 2.355]]}}, "structure_relaxed_by_dft": {"cubic_cell_side_angstrom": 14.178, "positions_angstrom": {"Ge": [[8.346, 8.128, 3.061], [6.057, 4.782, 7.748], [13.105, 6.871, 7.08], [1.072, 2.15, 0.761], [7.166, 9.486, 11.792], [7.282, 3.073, 11.383], [4.38, 2.94, 13.666], [4.157, 3.764, 9.104], [3.192, 9.888, 11.814], [12.729, 9.196, 11.681], [7.771, 11.934, 12.155], [3.775, 5.907, 4.773], [13.323, 4.737, 12.935], [8.939, 0.676, 0.316], [12.187, 3.745, 6.119], [12.64, 13.465, 1.674], [7.911, 9.48, 6.732], [5.824, 10.738, 2.199], [4.608, 3.561, 2.439], [6.276, 6.986, 4.032], [9.918, 10.833, 9.507], [11.604, 8.306, 1.204], [10.502, 6.468, 11.237], [4.123, 0.636, 7.466], [1.204, 10.168, 6.708], [1.157, 9.069, 0.773], [6.742, 3.083, 5.389], [9.058, 0.885, 2.809], [12.397, 1.76, 2.658], [9.784, 6.211, 5.575], [2.697, 6.693, 8.003], [4.614, 6.602, 0.827], [3.277, 12.98, 8.85], [7.832, 13.435, 5.615], [10.902, 4.778, 9.044], [10.851, 2.554, 12.003], [5.286, 6.557, 11.784], [13.293, 12.693, 9.803], [4.519, 13.155, 12.616], [12.274, 13.553, 5.959], [2.115, 13.34, 1.815], [4.488, 11.538, 5.972], [14.127, 10.283, 3.31]], "Se": [[4.99, 6.993, 7.417], [12.286, 5.79, 4.823], [10.016, 6.721, 1.999], [2.0, 3.164, 13.046], [10.093, 13.363, 4.206], [2.566, 2.341, 7.99], [13.039, 2.779, 11.252], [4.8, 11.222, 8.291], [2.578, 5.351, 9.987], [4.261, 3.36, 4.972], [9.679, 8.78, 5.012], [10.55, 6.987, 7.837], [2.188, 1.503, 2.726], [13.474, 3.546, 1.441], [13.658, 7.203, 0.964], [7.838, 12.756, 0.203], [13.312, 9.757, 5.671], [3.723, 13.725, 5.336], [9.099, 1.862, 10.436], [5.241, 8.763, 10.521], [13.274, 4.426, 8.132], [11.078, 0.671, 13.5], [8.175, 10.153, 1.821], [12.296, 10.229, 9.447], [6.651, 5.059, 2.519], [6.601, 11.057, 4.922], [1.593, 5.967, 6.046], [0.339, 14.145, 0.03], [4.567, 10.995, 13.638], [4.751, 8.461, 2.562], [9.906, 12.43, 11.234], [6.268, 13.352, 10.991], [8.632, 8.904, 9.929], [9.506, 11.389, 7.271], [4.405, 0.498, 0.221], [4.977, 2.354, 10.987], [0.114, 12.829, 3.488], [2.943, 9.961, 5.061]], "Te": [[6.601, 0.753, 3.572], [2.355, 13.465, 11.2], [10.188, 3.164, 3.101], [0.136, 10.728, 12.966], [7.39, 5.411, 10.146], [6.596, 1.339, 7.642], [11.587, 10.507, 2.484], [11.653, 0.139, 8.476], [10.495, 8.857, 13.015], [0.889, 12.673, 7.57], [7.517, 2.869, 14.001], [2.668, 7.576, 13.176], [13.28, 6.786, 10.825], [9.841, 3.245, 7.068], [13.57, 1.762, 5.124], [1.621, 8.887, 8.93], [7.169, 7.545, 13.515], [10.558, 4.747, 13.393], [2.565, 5.406, 2.333]]}}, "run_times": ["melt and quench on a learned NEP in LAMMPS, and an anneal on PET-MAD-S 1.6, 6 runs (100 atoms): 1,042 to 1,518 s each on 4 vCPUs (AMD EPYC).", "r²SCAN+rVV10 relaxation in VASP, 6 runs (100 atoms): 640 to 1,735 s each on 16 vCPUs (AMD EPYC, Intel Xeon).", "r²SCAN response to a field in VASP, 4 runs (100 atoms): 2,322 to 2,820 s each on 16 vCPUs (AMD EPYC).", "r²SCAN+rVV10 force constants in VASP, 4 runs (100 atoms): 576 to 694 s each on 16 vCPUs (AMD EPYC, Intel Xeon).", "r²SCAN+rVV10 elastic constants in VASP, 6 runs (100 atoms): 667 to 1,395 s each on 16 vCPUs (AMD EPYC, Intel Xeon).", "HSE06 levels in VASP, 4 runs (100 atoms): 206 to 282 s each on 16 vCPUs (AMD EPYC).", "r²SCAN optical spectrum in VASP, 4 runs (100 atoms): 440 to 960 s each on 16 vCPUs (AMD EPYC)."]}